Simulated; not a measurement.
{"molecule": "SnH3(NHMe)", "what": "The cross section and rate for the ionisation of trihydrido(methylamido)tin by electrons, with its polarisability, in the gas", "formula": "CH7NSn", "ligands": {"NHMe": "methylamido"}, "about": "Each species is calculated as one molecule in vacuum, in its lowest form found. Molecules are chosen to fill series, and some have never been made.", "series": ["The ions of MH3(NHMe), in the gas", "The ions of Sn(NHMe)X3, in the gas", "The ions of SnH3X, in the gas", "The ions of SnH₄₋ₙ(NHMe)ₙ, in the gas"], "method": {"structure": "The lowest form found of the neutral, a singlet, from starts that the learned potential OrbMol-v2 proposed. It was relaxed in ωB97X-D3(BJ), in PySCF.", "cross_section": "The binary-encounter-Bethe (BEB) model of Kim and Rudd (Phys. Rev. A 50, 3954), a formula with no fitted constant, on the binding and kinetic energies of Hartree–Fock orbitals from PySCF 2.15.1. Those are in def2-TZVP. The level with the largest share (98%) of the orbital that ωB97X-D3(BJ)'s ion lacks is moved to ωB97M-V's vertical ionisation energy, as is any that lies above that, and the others keep Hartree–Fock's energies, which are often too deep. The rates depend strongly on those levels, so they're rougher than the peak. It's the total over all the ions that a collision gives, but leaves out excitation followed by autoionisation. Orbitals of like energies are listed together. Atoms beyond Ne have that basis uncontracted, and SBKJC core potentials, after Huo and Kim (Chem. Phys. Lett. 319, 576). Ionisation from those cores is left out.", "on_G₀W₀'s_levels": "The same sum, on ωB97X-D3(BJ)'s orbitals in that basis, with their binding energies from PySCF's G₀W₀ (density-fitted, by analytic continuation), and with no level moved. Each estimates a band of the photoelectron spectrum, without spin–orbit coupling, though beyond about 20 eV a real band often breaks up into satellites. Levels that DFT puts deeper than 40 eV only keep DFT's energies, and are marked so. A level's make-up is Löwdin's, in the free atoms' orbitals.", "dipole_and_polarisability": "ωB97M-V without its VV10 term, in PySCF, with all electrons in x2c-TZVPPall and diffuse functions. The polarisability is the electronic part alone, from the dipole in small static fields."}, "checks_against_measurements": ["On 13 measured peak cross sections of main-group molecules (etchants, CO2 and halides of Si, Ga, Ge and Sn), BEB on Hartree–Fock's levels is off by a mean of 1.54 Å² (20.6%), and it misses the limits that were set beforehand (20% in values, 50% in their differences, and 85% of those with the right sign). Its mean signed error is -9.8%, and its largest is 3.71 Å². Its differences between related molecules are 38% off, and 10 of the 11 that are clearly not zero have the right sign. On those 13, BEB on G₀W₀'s levels is off by 22.7%, and misses the limits too. On 7 more (alcohols, oxides of nitrogen and C2H2), which are too few to judge, the two are off by 12.5% and 20.6%, or 16.1% and 19.5% with a rough value for SiMe4.", "The rates, and the cross sections away from the peak, aren't checked.", "On 240 measured photoelectron bands up to 20 eV, of 50 small closed-shell molecules with no metal (matched in order), G₀W₀ is off by a mean of 0.24 eV (1.6%) and at most 1.0 eV, which passes the limit of 3% that was set beforehand. On 58 measured first bands of closed shells, many with heavy atoms, G₀W₀ is off by a mean of 0.15 eV (1.3%) and at most 0.5 eV, which passes the limit of 3% that was set beforehand. Radicals' aren't checked.", "On 16 measured polarisabilities (of hydrides, halides, three metallocenes and OsO4), ωB97M-V is off by a mean of 0.31 Å³ (3.6%), which passes the limit of 6% that was set beforehand, as do its trends. It had no case like this one, so this counts as unchecked."], "vertical_ionisation_energy_eV": {"ωB97M-V": 8.69, "PBE0-D3(BJ)": 8.53, "r²SCAN-D4": 8.44, "B2GP-PLYP-D3(BJ)": 8.67, "CCSD(T)": 8.76}, "Hartree–Fock_orbitals_[binding_eV,kinetic_eV,electrons]": [[9.9, 38.8, 2, "moved to the ionisation energy"], [12.1, 19.7, 2], [12.3, 13.1, 2], [12.7, 27.5, 2], [14.9, 31.9, 2], [15.8, 25.7, 2], [16.8, 29.2, 2], [18.6, 16.0, 2], [24.0, 37.5, 2], [31.1, 46.3, 2], [306.0, 436.0, 2], [422.5, 601.9, 2]], "BEB_cross_section_Å²": {"10 eV": 0.216, "12 eV": 0.547, "15 eV": 1.79, "20 eV": 4.22, "30 eV": 7.58, "50 eV": 10.0, "70 eV": 10.3, "100 eV": 9.85, "200 eV": 7.56, "500 eV": 4.32, "1000 eV": 2.59}, "its_peak": {"eV": 67, "Å²": 10.4}, "BEB_rate_coefficient_for_Maxwellian_electrons_m³_per_s": {"kT = 2 eV": {"value": 3.5e-16, "with_the_methods'_highest_and_lowest_ionisation_energies": [3.4e-16, 4e-16]}, "kT = 3 eV": {"value": 2.6e-15, "with_the_methods'_highest_and_lowest_ionisation_energies": [2.5e-15, 2.7e-15]}, "kT = 5 eV": {"value": 1.6e-14, "with_the_methods'_highest_and_lowest_ionisation_energies": [1.5e-14, 1.6e-14]}, "kT = 10 eV": {"value": 7.7e-14, "with_the_methods'_highest_and_lowest_ionisation_energies": [7.7e-14, 7.9e-14]}}, "on_G₀W₀'s_levels": {"G₀W₀_levels_[binding_eV,kinetic_eV,electrons,make-up]": [[9.0, 40.3, 2, "75% N 2p"], [11.6, 24.4, 2, "44% H 1s, 23% N 2p"], [11.9, 13.5, 2, "62% H 1s, 34% Sn 5p"], [12.1, 23.3, 2, "43% H 1s, 23% Sn 5p"], [14.1, 32.6, 2, "38% C 2p, 27% H 1s"], [14.8, 26.1, 2, "51% C 2p, 31% H 1s"], [15.8, 30.8, 2, "32% N 2p, 31% C 2p"], [17.3, 14.8, 2, "40% Sn 5s, 33% H 1s"], [21.6, 38.3, 2, "35% H 1s, 31% C 2s"], [26.8, 46.9, 2, "48% N 2s"], [279.9, 435.5, 2, "99% C 1s", "DFT's"], [391.4, 601.5, 2, "100% N 1s", "DFT's"]], "BEB_cross_section_Å²": {"10 eV": 0.154, "12 eV": 0.505, "15 eV": 1.95, "20 eV": 4.65, "30 eV": 8.24, "50 eV": 10.7, "70 eV": 11.0, "100 eV": 10.5, "200 eV": 8.0, "500 eV": 4.56, "1000 eV": 2.73}, "its_peak": {"eV": 66, "Å²": 11.1}, "BEB_rate_coefficient_for_Maxwellian_electrons_m³_per_s": {"kT = 2 eV": 3.4e-16, "kT = 3 eV": 2.7e-15, "kT = 5 eV": 1.7e-14, "kT = 10 eV": 8.3e-14}, "agreement": "Its first level, at 8.96 eV, is 3% above ωB97M-V's vertical ionisation energy. Its peak is 7% above that on Hartree–Fock's levels, and its rate at kT = 3 eV is 4% above theirs."}, "in_ωB97M-V": {"dipole_moment_D": 0.77, "mean_polarisability_Å³": 9.45}, "atoms_in_ωB97X-D3(BJ)_Å": "Sn 0.000 0.000 0.000; H -0.107 -0.182 -1.688; H -0.976 1.319 0.490; H 1.602 0.214 0.526; C -2.048 -2.099 0.553; N -0.655 -1.740 0.793; H -2.781 -1.441 1.042; H -2.250 -2.072 -0.523; H -2.242 -3.123 0.887; H -0.413 -1.853 1.767", "run_times": ["ωB97X-D3(BJ) relaxations of a neutral species, with its vibrations, and its single points in four functionals and with spin–orbit coupling, and its ions at that structure, its Hartree–Fock orbitals and its dipole in small fields, in PySCF (10 atoms): 267 s on 4 vCPUs (AMD EPYC).", "ωB97X-D3(BJ) single points of a neutral and its cation, with the neutral's Hartree–Fock orbitals and G0W0 levels, in PySCF (10 atoms): 34 s on 4 vCPUs (Intel Xeon)."]}